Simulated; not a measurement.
{"material": "amorphous Sb₃₀Te₇₀", "nominal_atomic_percent": {"Sb": 30.0, "Te": 70.0}, "how_its_cells_were_made": "A learned potential (a NEP) cooled 6 melts of about 100 atoms (starting temperature 1200 K) at 0.7 to 6.3 K/ps, under 0.3 GPa, and another, PET-MAD, annealed them. VASP, in r²SCAN+rVV10 without spin, then relaxed each glass's atoms and volume at 0 K. The melts were cooled under a load, which was chosen to bring six trial glasses near their measured densities. So fast a quench leaves more disorder than a real glass has, and the composition may really crystallise or unmix.", "cell": "Number 6 of 6. One cell's values scatter about the glass's.", "atoms_in_the_cell": {"Sb": 30, "Te": 70}, "structure": {"method": "A learned potential's quench, last relaxed in r²SCAN+rVV10 by our DFT code.", "cubic_cell_side_angstrom": 15.241, "positions_angstrom": {"Sb": [[9.02, 14.55, 3.99], [0.22, 2.75, 15.15], [4.14, 5.15, 14.39], [10.1, 8.54, 12.35], [10.06, 8.46, 7.76], [11.24, 1.75, 6.8], [10.53, 10.17, 4.11], [3.36, 7.34, 11.09], [13.19, 5.5, 7.26], [5.32, 5.59, 6.71], [11.19, 4.19, 11.12], [14.83, 9.16, 12.28], [13.69, 14.16, 1.04], [4.2, 14.76, 5.62], [4.15, 0.62, 15.02], [3.34, 10.01, 1.66], [8.2, 13.37, 11.01], [5.25, 3.44, 10.58], [12.49, 11.57, 9.32], [0.64, 15.05, 10.16], [1.74, 8.8, 5.42], [3.76, 13.47, 11.75], [14.18, 9.58, 2.11], [7.35, 1.06, 7.95], [0.49, 2.09, 6.91], [10.23, 5.31, 15.24], [11.43, 15.09, 13.09], [1.25, 10.57, 9.04], [6.34, 11.3, 4.53], [11.43, 2.27, 1.98]], "Te": [[9.73, 14.5, 8.81], [9.09, 5.91, 11.86], [8.26, 10.17, 10.14], [8.77, 11.96, 2.63], [14.75, 5.41, 0.5], [14.99, 11.77, 11.2], [6.34, 0.24, 2.05], [11.67, 14.62, 5.2], [3.99, 11.26, 6.5], [3.91, 7.91, 3.82], [4.98, 2.82, 7.21], [11.07, 12.42, 12.14], [4.52, 13.12, 3.25], [7.81, 8.37, 5.98], [6.23, 4.76, 1.81], [12.99, 11.53, 3.79], [1.27, 11.01, 3.3], [2.0, 14.51, 1.08], [11.28, 5.06, 2.6], [1.9, 4.06, 5.39], [11.22, 8.67, 1.65], [4.58, 9.18, 8.22], [2.76, 2.88, 1.16], [8.73, 2.21, 5.59], [8.17, 0.49, 12.7], [6.11, 3.4, 13.3], [11.2, 10.71, 14.71], [5.76, 9.35, 14.39], [14.71, 7.27, 4.24], [10.71, 4.87, 8.41], [1.5, 0.19, 4.77], [2.55, 1.18, 8.68], [15.1, 4.06, 9.32], [7.62, 6.95, 2.7], [10.4, 11.18, 7.18], [5.99, 6.02, 9.45], [13.03, 3.42, 5.33], [11.91, 0.72, 10.21], [10.93, 14.45, 0.8], [8.01, 2.64, 10.17], [14.33, 10.51, 7.25], [11.82, 7.56, 5.65], [2.84, 0.79, 12.37], [5.4, 1.77, 4.38], [7.86, 2.54, 1.13], [1.44, 6.19, 2.44], [7.41, 13.39, 6.1], [13.45, 5.66, 12.0], [0.36, 13.16, 6.26], [5.56, 10.14, 10.62], [11.67, 2.99, 14.49], [8.16, 8.6, 0.4], [5.79, 7.04, 12.91], [2.0, 12.16, 14.84], [7.9, 13.46, 14.35], [1.84, 8.02, 0.21], [5.12, 12.95, 14.27], [13.83, 14.56, 8.05], [14.25, 1.68, 2.29], [14.29, 14.92, 13.61], [12.22, 8.79, 10.36], [2.49, 9.52, 12.87], [14.5, 2.08, 11.27], [8.09, 5.57, 5.71], [2.35, 4.89, 12.15], [0.54, 7.9, 9.83], [5.64, 14.12, 9.69], [12.2, 7.15, 14.04], [2.05, 6.18, 7.18], [13.97, 11.26, 14.83]]}}, "density": {"method": "The volume that VASP's r²SCAN+rVV10 gave after the learned potential's quench.", "known_error": "It was about 4% under the measured density in 32 chalcogenide glasses and films.", "g_per_cm3": 5.9}, "thermal_conductivity": {"method": "Calculated by the harmonic theory of Allen and Feldman, in r²SCAN+rVV10 without spin, by our plane-wave PAW DFT code. That relaxed the cell's atoms again at its volume, to 0.003 eV/Å, and found its force constants by perturbation theory, at 300 eV and Γ. They were interpolated to 4×4×4 wavevectors, with the long-ranged forces of the Born charges. A mode's diffusivity sums its couplings to the others by the heat flux, and we gave that sum's delta function a Gaussian's standard deviation of 0.26 meV, which is four spacings of the lower half of the modes. The modes have Bose–Einstein statistics, and the structure is frozen at every temperature. Anharmonicity, the long free paths of sound waves, any electrons' heat and a film's interfaces are left out.", "known_error": "It usually reads low, and it failed its check on changes. For about 35 chalcogenide glasses and films at room temperature, it gave a median of about 0.75 of the measured value, and 0.6 to 1.15 for eight in ten. Most bulk selenides read about 0.7, as did Ge₂Sb₂Te₅, the best-measured film, while one laboratory's films and two Te-rich glasses mostly read high. It followed the changes among bulk Ge–Ga–Se glasses, but among like tellurides it did worse than assuming none. Other temperatures are unchecked, and many such glasses soften or crystallise below 600 K.", "cautions": ["Some of these results are doubtful; see the notes after them."], "at_300_k_w_per_m_k": 0.166, "along_x_y_and_z_at_300_k_w_per_m_k": [0.159, 0.174, 0.166], "by_temperature_w_per_m_k": {"100 K": 0.155, "150 K": 0.162, "200 K": 0.164, "250 K": 0.165, "300 K": 0.166, "400 K": 0.167, "500 K": 0.167, "600 K": 0.167}, "notes_on_the_results": {"cautions": ["In this cell, some interpolated modes away from Γ are imaginary, and are left out."]}}, "dielectric_response": {"method": "Perturbation theory in r²SCAN+rVV10 by our DFT code, on one shifted k-point, with the ions' part from the harmonic modes at Γ. One soft mode can dominate that part in a cell.", "known_error": "These weren't checked against measurements, and defect levels in a quenched cell's gap can inflate them. In 99 chalcogenide cells the electronic constant was a median 6% above that of a method in VASP, and the static one 9%. In this cell, the program warned that the k-points may be too few for this response.", "electronic_dielectric_constant": 21.7, "static_dielectric_constant": 63.2, "mean_born_charges_e": {"Sb": 3.65, "Te": -1.56}}, "notes_on_the_results": {"remarks": ["5 of the 6 melts showed Bragg peaks at first, and ended amorphous only when cooled again, faster."]}, "run_times": ["r²SCAN+rVV10 relaxation, perturbation theory with a field and Allen–Feldman sums in our DFT code (100 atoms): 3,781 s on 16 vCPUs (AMD EPYC)."]}